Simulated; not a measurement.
{"formula": "Zr4Ta2In3N3", "space_group": "C2/c", "property": "relaxed structure and formation energy", "method": {"name": "r²SCAN", "program": "dft", "known_error": "On compounds other than oxides and halides in our tests, it missed measured formation enthalpies by 0.06 eV per atom and volumes by 1.6% on average. Its competing phases and elements may have used any of our builds. Put on one zero, their energies agreed within 0.13 meV per atom in nine of ten, but about one magnetic run in fifty ended in another state."}, "notes": ["A learned potential took the relaxation's first steps, and DFT finished it. No distortion of lower symmetry was looked for, except any that an order of spins or orbitals brings, so the crystal may be unstable against one.", "The values with spin–orbit coupling rest on a further run, with no atom moved. All the others leave it out.", "The hull is built from a list of measured and predicted phases of these elements, in the same method. Most of those were relaxed by a learned potential and then loosely by DFT, which in a few left the potential's cell as it was.", "In our tests the cohesive energies of 22 transition metals missed by 0.4 eV per atom on average, and a compound carries its elements' errors in proportion.", "The states at the Fermi level are averaged over about 0.1 eV.", "A label such as Zr1 counts that element's sites, in the structure's order.", "Our list of phases has no other structure of this formula, so none was compared."], "values": {"formation_energy_eV_per_atom": -1.0, "energy_above_hull_meV_per_atom": 94, "cohesive_energy_eV_per_atom": 6.02, "band_gap_eV": 0.0, "states_at_fermi_level_per_eV_per_atom": 0.38, "unenhanced_sommerfeld_coefficient_mJ_per_K2_per_mol_of_atoms": 0.9, "density_g_per_cm3": 9.3, "volume_Å3_per_atom": 16.56, "magnetic_order": "none", "formation_energy_with_spin_orbit_eV_per_atom": -1.001, "band_gap_with_spin_orbit_eV": 0.0, "states_at_fermi_level_with_spin_orbit_per_eV_per_atom": 0.38, "dimensions_of_bonding": 3, "is_polar": false, "nearest_neighbours_Å": {"Ta–N": 2.18, "Zr–N": 2.26, "In–In": 3.06}, "neighbours": {"Zr1 and Zr2": "3 N at 2.26 to 2.28 Å, 3 In at 3.06 to 3.07 Å, 4 Ta at 3.08 to 3.24 Å and 5 Zr at 3.16 to 3.24 Å", "Ta": "3 N (2 at 2.18 and 1 at 2.19 Å), 1 Ta at 3.01 Å, 3 In (2 at 3.07 and 1 at 3.08 Å) and 8 Zr (2 at 3.08, 4 at 3.21 and 2 at 3.24 Å)", "In1 and In2": "6 In at 3.06 to 3.31 Å, 4 Zr at 3.06 to 3.07 Å and 2 Ta at 3.07 to 3.08 Å [anticuboctahedron]", "N1": "2 Ta at 2.19 Å and 4 Zr at 2.27 Å [NTa₂Zr₄ octahedron]", "N2": "2 Ta at 2.18 Å and 4 Zr (2 at 2.26, 1 at 2.27 and 1 at 2.28 Å) [NTa₂Zr₄ octahedron, angles 87 to 94°]"}, "lowest_mixture_of_other_formulas": [{"formula": "ZrN", "space_group": "P6_3/mmc", "share_of_atoms": 0.417, "formation_energy_eV_per_atom": -1.953, "structure_is_from": "our own calculations"}, {"formula": "ZrIn2", "space_group": "I4_1/amd", "share_of_atoms": 0.375, "formation_energy_eV_per_atom": -0.4, "structure_is_from": "the Materials Project"}, {"formula": "Ta8N", "space_group": "I4/mmm", "share_of_atoms": 0.125, "formation_energy_eV_per_atom": -0.352, "structure_is_from": "our own calculations"}, {"formula": "Ta2N", "space_group": "P-31m", "share_of_atoms": 0.083, "formation_energy_eV_per_atom": -1.035, "structure_is_from": "the Materials Project"}], "energy_above_that_mixture_meV_per_atom": 94}, "structure": {"cell": {"a": 9.657, "b": 5.581, "c": 15.104, "beta": 102.39}, "sites": [["Zr", "8f", 0.1123, 0.0816, 0.0871], ["Zr", "8f", 0.2201, 0.0846, 0.413], ["Ta", "8f", 0.0579, 0.4154, 0.9206], ["In", "4e", 0, 0.8997, 0.25], ["In", "8f", 0.1581, 0.4255, 0.2496], ["N", "4c", 0.25, 0.25, 0], ["N", "8f", 0.0817, 0.2552, 0.4999]], "relaxed_in": "r²SCAN", "before_relaxation": {"source": "a calculated one from the Open Quantum Materials Database", "space_group": "C2/c", "cell": {"a": 9.711, "b": 5.611, "c": 15.121, "beta": 102.49}, "sites": [["Zr", "8f", 0.1125, 0.0809, 0.0871], ["Zr", "8f", 0.2196, 0.0849, 0.413], ["Ta", "8f", 0.0584, 0.4151, 0.921], ["In", "4e", 0, 0.9002, 0.25], ["In", "8f", 0.1583, 0.4251, 0.2493], ["N", "4c", 0.25, 0.25, 0], ["N", "8f", 0.0812, 0.2563, 0.5]]}}, "notes_on_the_results": {"notes": ["Through its 3 N, each Zr shares edges with 2 Zr and 1 Ta, and corners with 5 Zr (Zr–N–Zr 90 to 180°) and 4 Ta. Through its 3 N, Ta shares edges with 2 Zr and 1 Ta, and corners with 8 Zr and 1 Ta (Ta–N–Ta 180°). That count leaves out In.", "The formation energy is relative to ω-Zr (lower in r²SCAN than its usual form), bcc Ta, tetragonal In and N₂ molecules.", "The ZrN in the mixture lies 16 meV per atom below a measured form, which is in space group Fm-3m (COD 1538058).", "No lower state came from starting with parallel spins."]}, "run_times": {"relaxation_and_ground_state": ["The learned potential PET-MAD, first guess at the structure, which DFT may not use (24 atoms): 8 s on 4 vCPUs (Intel Xeon).", "r²SCAN single point (24 atoms, 24 k-points, spin-polarised): 46 s on 4 vCPUs (Intel Xeon).", "r²SCAN single point, 4 runs (24 atoms): from 13 s (100 k-points, light settings) to 46 s (225 k-points) on 16 vCPUs (Intel Xeon), summing to 2.0 min.", "r²SCAN relaxation, 2 runs (24 atoms, 5 steps): 35 s (98 k-points) and 54 s (225 k-points) on 16 vCPUs (Intel Xeon).", "r²SCAN single point with band energies (24 atoms, 120 k-points, bands at 164 k-points): 31 s on 16 vCPUs (AMD EPYC).", "r²SCAN single point with density of states (24 atoms, 54 k-points, 432-point k-mesh for the density of states): 15 s on 16 vCPUs (AMD EPYC).", "r²SCAN+SOC single point with density of states (24 atoms, 54 k-points, 432-point k-mesh for the density of states): 1.8 min on 16 vCPUs (Intel Xeon).", "Together these used 1.7 vCPU-hours."]}}